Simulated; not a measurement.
{"formula": "MnCrTi(PO4)3", "space_group": "R3c", "property": "band gap and magnetic moments under pressure", "method": {"name": "r²SCAN+U (U = 1.7 eV on Mn, 1 eV on Cr and 1.4 eV on Ti), from cells of slightly less and more volume with the shape and atoms relaxed, at 0 K", "program": "dft", "known_error": "In our tests of r²SCAN on nine mostly stiff crystals without moments, the gap's dE/d ln V was on average 1.0 eV from the measured one and its dE/dP 7 meV per GPa, though a soft crystal's error per GPa can be many times that, and those tests say nothing of a magnet's slopes."}, "notes": ["The remaining notes are on the crystal's structure and ground state.", "In our tests on oxides, the gap in r²SCAN with a U missed measured ones by 0.5 eV on average, and was about as often too wide as too narrow.", "r²SCAN+U can choose the wrong magnetic order, or give one to a crystal that really has none."], "caution": "Some of these results are doubtful; see the notes after them.", "values": {"gap_slope_with_pressure_meV_per_GPa": -3.2, "gap_slope_with_log_volume_eV": 0.47, "least_direct_gap_slope_with_log_volume_eV": 0.23, "log_moment_slope_with_log_volume": 0.1, "hydrostatic_bulk_modulus_GPa": 146}, "structure": {"cell": {"a": 8.532, "c": 20.923}, "sites": [["Mn", "6a", 0, 0, 0.0009], ["Cr", "6a", 0, 0, 0.1414], ["Ti", "6a", 0, 0, 0.3543], ["P", "18b", 0.0002, 0.2917, 0.248], ["O", "18b", 0.0002, 0.1943, 0.1883], ["O", "18b", 0.0238, 0.1857, 0.9207], ["O", "18b", 0.1444, 0.4774, 0.9755], ["O", "18b", 0.1666, 0.4828, 0.2449]], "relaxed_in": "r²SCAN+U (U = 1.7 eV on Mn, 1 eV on Cr and 1.4 eV on Ti)", "starting_structure": "a calculated one from the Materials Project"}, "ground_state": {"method": "r²SCAN+U", "program": "dft", "energy_above_hull_meV_per_atom": 0, "band_gap_eV": 2.47, "magnetic_order": "ferrimagnetic", "kind_of_order_is_decided_in_this_method": false}, "notes_on_the_results": {"notes": ["With 2% less and more volume (steps of 0.02 in ln V), and the shape and atoms relaxed, in the same magnetic order, the pressure changes by +3.06 and −2.79 GPa, which is a bulk modulus of 146 GPa. Each 1% of volume changes a by 0.29% and c by 0.41%.", "The r²SCAN+U gap changes by −10 meV when squeezed and by +8 meV when stretched, so dE/d ln V is 0.47 eV and dE/dP is −3.2 meV per GPa.", "The least direct gap changes by −5 meV when squeezed and by +4 meV when stretched, so its dE/d ln V is 0.23 eV and its dE/dP is −1.5 meV per GPa.", "The integral of the spin density's size, which is 0.45 μB per atom, changes by −0.19% when squeezed and by +0.19% when stretched, so d ln m/d ln V is 0.10. The net moment doesn't change.", "A slope of under 1 eV in the volume is within the method's error, so even its sign is unsure.", "The remaining notes are on the crystal's structure and ground state.", "The magnetic order is undecided, since the lowest states are too close to rank with confidence.", "The gap depends on the order: in r²SCAN+U and on the same k-points, another state, with opposed spins and no net moment, has a gap that is 0.07 eV wider."]}, "run_times": {"this_property": ["r²SCAN+U relaxation in a fixed cell, 5 runs (36 atoms, 108 k-points, spin-polarised): from 42 s (2 steps) to 87 s (6 steps) on 16 vCPUs (AMD EPYC), summing to 5.3 min.", "r²SCAN+U single point with band energies, 3 runs (36 atoms, 108 k-points, bands at 24 k-points, spin-polarised): 36 to 45 s each on 16 vCPUs (AMD EPYC), summing to 2.1 min.", "Together these used 2.0 vCPU-hours."]}}